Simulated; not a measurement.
{"material": "amorphous SiO₂/largely crystalline HfO₂ with an oxide layer of Tl, at 10.9×10¹⁴ cations/cm²", "family": "thinner and thicker dipole layers between amorphous silica and largely crystalline hafnia", "design": {"dopant": "Tl", "codopant": null, "share": 50, "cations": 12}, "added_cations_1e14_per_cm2": {"Tl": 10.88}, "method": "Learned potentials made this structure. NEP89 quenched the two films, and PET-MAD relaxed them, and then, with every mass set to 25 u, melted the middle of the stack at 5000 K, held it at 3200 K for 4.5 ps, cooled it to 1400 K in 9 ps and then to 100 K, and relaxed it. r²SCAN at 500 eV (PAW, Γ point, dipole correction) then relaxed it for up to 12 steps, towards 0.12 eV/Å. Atoms tagged 0 stayed where the potentials put them, and those tagged 2 moved as one body. The undoped stacks' and crystalline oxides' values were calculated beforehand in the DFT code, with the same PAW files. A threshold shift is the vacuum step of a blank, which is the same stack with a layer of HfO₂, less this stack's. The blank's layer has as many cations as this one. What HSE06 adds to the blank is taken from a blank with eight. No cell was tested for whether bonds still join the silica to the hafnia.", "check_against_measurements": "At this dose the method failed its check. With La, Al and Y, mean shifts from the blank were 0.37 V off, where predicting no shift gives 0.29, though the three came out in the measured order. From the stack with no layer, which wasn't the check's zero, they were 0.20 V off. The measured values were interpolated or scaled from other doses, and the other elements and quantities are unchecked at this one. No measured shift was compared for Tl.", "limits": "There is no silicon channel, gate metal or fixed charge, and the layer was put at the interface by hand. The potentials have no explicit long-range electrostatics. PET-MAD's energies favour large dipoles more than r²SCAN's do, so it probably exaggerates differences between layers. The slab's free faces can set its gap. The melt's height is fixed by an assumed volume for each oxide, which the added thickness mostly repeats.", "note": "This is one small glass. Its step scatters from glass to glass by 0.6 to 1.2 V, depending on the layer, so only the mean of many is a prediction. A state's shares are as the DFT code divides it among the atoms, and another division would give other shares.", "zero_of_the_shifts": "The blank only adds HfO₂ to HfO₂, which should shift nothing, yet its vacuum step lies 0.41 ± 0.05 V from that of the stack with no layer, for an unknown cause. So the zero of these shifts is unsure by about that much, and those from the blank were mostly more negative than the measured ones.", "threshold_shift_of_all_cells_V": {"mean": -1.462, "standard_error": 0.076, "cells": 119, "mean_from_the_stack_with_no_layer": -1.042}, "r2SCAN": {"vacuum_step_hafnia_less_silica_eV": -0.711, "slab_gap_eV": 2.668, "highest_filled_state_shares": {"O": 0.52, "Si": 0.0, "Hf": 0.04, "Tl": 0.44}, "lowest_empty_state_shares": {"O": 0.21, "Si": 0.01, "Hf": 0.02, "Tl": 0.76}, "threshold_shift_V": -0.642, "largest_force_left_eV_per_angstrom": 0.092, "dopants": {"Tl": {"effective_coordination_number": 2.6, "oxygen_bond_angstrom": 2.51, "share_of_its_oxygens_on_Si": 0.33, "share_of_its_oxygens_on_Hf": 0.67}}, "Si_O_Si_bridges": 46, "oxygens_on_one_Si": 4, "O_O_bonds": 0}, "structure_from_the_learned_potentials": {"cell_angstrom": [10.5, 10.5, 31.0], "elements": "O O O O Si Si O Si Si Si Si O O Si O O O O Si O O O Si O O O Si Si O Si Si Si Si O O O O Si O O O Si O Si O O O O Si O O O O O O Si Si O Si O O O O O Si O O O O Si O O Hf O O O O O O O O O O O O O O Hf O Hf O Hf O O Hf O O O O O Hf Hf O Hf O O O O O Hf O Hf Hf Hf O Hf O Hf O Hf O O O O O O Hf Hf Hf O Hf O O O Hf Hf Hf O O O O Hf Hf O Tl O Tl Tl O Tl Tl Tl Tl O O Tl O O Tl Tl Tl Tl", "tags": "111001101011111101001001001001000101011101111011100000110100111010100101112111121122211222112212121121212222222112221212121211122212112121121112111111111111111111", "positions_angstrom": [[1.449, 4.708, 11.638], [10.359, 6.262, 13.385], [1.348, 2.094, 13.452], [1.158, 9.436, 7.575], [10.282, 9.322, 8.382], [7.937, 7.062, 11.273], [3.505, 0.619, 13.455], [3.871, 9.848, 6.89], [10.282, 1.933, 12.99], [7.702, 5.45, 6.841], [3.536, 0.362, 9.713], [4.015, 6.818, 11.071], [0.843, 6.735, 10.658], [8.772, 6.301, 13.799], [4.135, 8.482, 13.088], [9.875, 3.328, 12.266], [6.388, 6.367, 6.642], [1.86, 9.573, 12.035], [8.786, 3.986, 9.234], [4.925, 8.612, 6.72], [10.337, 4.385, 9.455], [4.45, 1.598, 9.211], [5.206, 7.167, 7.402], [3.415, 3.22, 14.674], [5.641, 7.363, 8.968], [8.546, 9.056, 5.802], [3.763, 6.901, 12.663], [4.771, 2.083, 7.698], [7.656, 3.997, 6.106], [1.09, 5.183, 10.087], [1.164, 9.407, 5.964], [3.706, 4.853, 8.298], [9.131, 0.048, 6.204], [4.851, 4.923, 9.463], [3.899, 6.18, 7.362], [7.993, 3.544, 10.602], [9.299, 10.493, 7.834], [8.686, 4.32, 11.884], [3.849, 3.067, 12.378], [4.446, 5.633, 13.444], [9.624, 7.906, 7.921], [2.938, 2.19, 13.455], [2.207, 6.872, 13.035], [4.54, 3.974, 13.622], [4.214, 10.194, 11.047], [0.422, 7.996, 5.555], [2.034, 0.826, 10.145], [6.51, 6.241, 11.174], [5.282, 6.328, 10.164], [3.931, 3.467, 7.466], [6.352, 2.299, 7.566], [4.395, 0.877, 6.654], [0.125, 0.099, 5.498], [2.744, 9.601, 5.705], [9.252, 1.558, 14.125], [0.935, 10.433, 10.98], [9.46, 7.758, 6.285], [8.122, 4.846, 13.317], [7.792, 2.586, 6.912], [8.871, 6.288, 6.065], [8.983, 5.769, 11.152], [5.984, 3.512, 14.051], [8.067, 7.46, 12.88], [8.246, 1.367, 5.922], [3.424, 9.833, 12.44], [8.867, 2.793, 8.123], [10.349, 0.813, 11.768], [2.251, 5.004, 8.996], [7.91, 5.144, 8.446], [0.992, 6.19, 12.233], [3.472, 9.816, 8.477], [0.092, 9.534, 9.943], [1.816, 2.443, 19.901], [5.655, 9.756, 21.329], [1.438, 9.483, 25.499], [3.265, 6.184, 18.359], [0.376, 9.476, 21.418], [8.333, 0.419, 19.734], [8.648, 7.734, 19.788], [6.68, 5.984, 25.502], [6.048, 7.447, 20.38], [3.295, 3.986, 19.876], [1.752, 7.732, 23.682], [9.495, 9.488, 25.45], [9.492, 5.992, 25.457], [3.06, 9.503, 21.845], [0.806, 4.338, 19.671], [5.533, 0.735, 25.071], [4.282, 4.242, 23.489], [8.124, 5.988, 23.98], [0.412, 2.49, 21.415], [4.457, 7.998, 21.422], [4.282, 0.735, 23.484], [7.008, 4.237, 23.686], [7.438, 5.946, 19.858], [7.007, 0.736, 23.686], [3.432, 6.084, 21.628], [4.238, 5.995, 25.447], [8.719, 4.425, 19.603], [1.769, 2.492, 17.862], [5.536, 4.236, 25.074], [1.814, 9.532, 19.858], [7.006, 7.736, 23.689], [4.525, 3.99, 21.418], [1.756, 0.735, 23.682], [9.535, 0.736, 23.496], [9.494, 2.486, 25.451], [6.681, 9.486, 25.502], [1.753, 4.239, 23.677], [2.87, 9.484, 23.966], [4.239, 9.487, 25.439], [9.665, 0.762, 21.293], [4.98, 7.505, 18.222], [0.29, 0.734, 25.077], [9.534, 4.239, 23.497], [5.532, 7.736, 25.075], [3.187, 0.77, 19.76], [0.29, 4.235, 25.078], [8.422, 5.995, 21.802], [0.288, 7.733, 25.08], [6.3, 9.207, 18.347], [1.437, 5.981, 25.5], [8.394, 9.428, 21.893], [1.437, 2.488, 25.493], [6.02, 4.792, 20.53], [3.058, 2.422, 21.878], [4.315, 0.771, 21.417], [2.873, 5.986, 23.969], [8.123, 9.486, 23.978], [4.24, 2.487, 25.438], [9.795, 4.208, 21.33], [6.681, 2.486, 25.498], [0.568, 0.735, 19.684], [4.402, 8.053, 16.455], [8.125, 2.486, 23.977], [9.973, 7.649, 21.392], [2.872, 2.488, 23.964], [5.56, 2.268, 21.177], [8.459, 2.495, 21.811], [9.535, 7.733, 23.496], [0.536, 5.908, 21.63], [2.077, 5.861, 20.029], [7.268, 9.273, 20.161], [4.282, 7.735, 23.486], [7.402, 4.237, 15.981], [3.653, 8.39, 19.638], [7.505, 10.474, 10.251], [6.241, 8.457, 14.985], [1.004, 7.593, 19.788], [7.068, 2.594, 19.374], [9.26, 7.895, 17.183], [0.232, 4.214, 17.236], [2.063, 7.492, 16.439], [6.545, 6.241, 18.035], [8.086, 8.28, 10.325], [4.062, 3.929, 17.443], [1.764, 9.586, 17.82], [8.451, 6.482, 15.337], [3.672, 0.353, 17.164], [0.124, 0.744, 17.226], [7.216, 0.507, 17.012], [6.947, 1.3, 13.481]]}, "structure_after_r2SCAN": {"cell_angstrom": [10.5, 10.5, 31.0], "elements": "O O O O Si Si O Si Si Si Si O O Si O O O O Si O O O Si O O O Si Si O Si Si Si Si O O O O Si O O O Si O Si O O O O Si O O O O O O Si Si O Si O O O O O Si O O O O Si O O Hf O O O O O O O O O O O O O O Hf O Hf O Hf O O Hf O O O O O Hf Hf O Hf O O O O O Hf O Hf Hf Hf O Hf O Hf O Hf O O O O O O Hf Hf Hf O Hf O O O Hf Hf Hf O O O O Hf Hf O Tl O Tl Tl O Tl Tl Tl Tl O O Tl O O Tl Tl Tl Tl", "tags": "111001101011111101001001001001000101011101111011100000110100111010100101112111121122211222112212121121212222222112221212121211122212112121121112111111111111111111", "positions_angstrom": [[1.556, 4.659, 11.623], [10.364, 6.021, 13.396], [1.528, 2.156, 13.209], [1.158, 9.436, 7.575], [10.282, 9.322, 8.382], [7.931, 7.021, 11.355], [3.61, 0.67, 13.479], [3.871, 9.848, 6.89], [10.427, 1.968, 12.94], [7.702, 5.45, 6.841], [3.546, 0.357, 9.716], [4.014, 6.84, 11.117], [0.802, 6.671, 10.71], [8.78, 6.066, 13.843], [4.116, 8.52, 13.13], [9.944, 3.303, 12.15], [6.388, 6.367, 6.642], [1.891, 9.623, 12.069], [8.786, 3.986, 9.234], [4.925, 8.612, 6.72], [10.343, 4.364, 9.467], [4.45, 1.598, 9.211], [5.206, 7.167, 7.402], [3.346, 3.286, 14.773], [5.641, 7.363, 8.968], [8.546, 9.056, 5.802], [3.745, 6.946, 12.712], [4.771, 2.083, 7.698], [7.656, 3.997, 6.106], [1.106, 5.149, 10.101], [1.164, 9.407, 5.964], [3.706, 4.853, 8.298], [9.131, 0.048, 6.204], [4.833, 4.945, 9.475], [3.899, 6.18, 7.362], [7.982, 3.492, 10.571], [9.299, 10.493, 7.834], [8.703, 4.25, 11.836], [4.173, 3.142, 12.586], [4.428, 5.732, 13.563], [9.624, 7.906, 7.921], [3.093, 2.258, 13.482], [2.178, 6.88, 13.047], [4.59, 4.107, 13.912], [4.225, 10.209, 11.056], [0.422, 7.996, 5.555], [2.043, 0.822, 10.132], [6.488, 6.253, 11.197], [5.263, 6.348, 10.187], [3.931, 3.467, 7.466], [6.352, 2.299, 7.566], [4.395, 0.877, 6.654], [0.125, 0.099, 5.498], [2.744, 9.601, 5.705], [9.519, 1.655, 14.188], [0.96, 10.429, 10.982], [9.46, 7.758, 6.285], [8.095, 4.653, 13.281], [7.792, 2.586, 6.912], [8.871, 6.288, 6.065], [8.938, 5.719, 11.135], [5.941, 3.8, 14.649], [8.092, 7.279, 12.987], [8.246, 1.367, 5.922], [3.456, 9.883, 12.471], [8.867, 2.793, 8.123], [10.359, 0.793, 11.767], [2.251, 5.004, 8.996], [7.91, 5.144, 8.446], [1.02, 6.097, 12.264], [3.472, 9.816, 8.477], [0.121, 9.518, 9.943], [2.653, 1.734, 20.156], [6.5, 9.044, 21.568], [2.292, 8.764, 25.741], [4.107, 5.492, 18.625], [1.228, 8.76, 21.685], [9.18, -0.291, 19.989], [9.495, 7.028, 20.028], [7.534, 5.266, 25.744], [6.893, 6.742, 20.622], [4.133, 3.268, 20.106], [2.606, 7.014, 23.924], [10.35, 8.769, 25.691], [10.346, 5.273, 25.699], [3.907, 8.79, 22.081], [1.637, 3.608, 19.895], [6.387, 0.016, 25.312], [5.137, 3.523, 23.731], [8.979, 5.27, 24.222], [1.26, 1.783, 21.668], [5.3, 7.288, 21.656], [5.137, 0.016, 23.726], [7.862, 3.518, 23.928], [8.283, 5.24, 20.133], [7.861, 0.018, 23.928], [4.271, 5.369, 21.863], [5.093, 5.276, 25.689], [9.549, 3.715, 19.844], [2.564, 1.715, 18.099], [6.391, 3.518, 25.316], [2.657, 8.814, 20.137], [7.861, 7.018, 23.93], [5.36, 3.278, 21.654], [2.61, 0.016, 23.924], [10.389, 0.018, 23.738], [10.348, 1.768, 25.693], [7.536, 8.768, 25.744], [2.607, 3.52, 23.918], [3.725, 8.766, 24.208], [5.094, 8.769, 25.681], [10.495, 0.05, 21.549], [5.814, 6.833, 18.446], [1.144, 0.016, 25.319], [10.388, 3.52, 23.739], [6.386, 7.017, 25.316], [4.035, 0.058, 19.995], [1.145, 3.517, 25.32], [9.268, 5.286, 22.04], [1.142, 7.015, 25.322], [7.164, 8.494, 18.565], [2.291, 5.263, 25.742], [9.242, 8.705, 22.131], [2.291, 1.77, 25.735], [6.857, 4.104, 20.803], [3.899, 1.698, 22.112], [5.17, 0.064, 21.659], [3.727, 5.268, 24.211], [8.977, 8.768, 24.22], [5.094, 1.768, 25.68], [10.635, 3.487, 21.57], [7.535, 1.767, 25.74], [1.402, 0.018, 19.958], [5.175, 7.324, 16.701], [8.979, 1.767, 24.218], [10.824, 6.936, 21.632], [3.726, 1.769, 24.206], [6.397, 1.561, 21.385], [9.301, 1.781, 22.045], [10.389, 7.015, 23.738], [1.381, 5.18, 21.873], [2.91, 5.126, 20.28], [8.114, 8.566, 20.408], [5.136, 7.016, 23.728], [7.888, 3.973, 16.268], [4.513, 7.706, 19.869], [7.585, 10.536, 10.537], [6.448, 8.299, 15.009], [1.871, 6.884, 20.063], [7.921, 1.88, 19.588], [9.716, 7.214, 17.311], [0.955, 3.413, 17.44], [2.8, 6.803, 16.792], [7.407, 5.551, 18.273], [8.109, 8.318, 10.517], [4.773, 3.292, 17.59], [2.549, 8.9, 18.082], [8.505, 6.229, 15.394], [4.337, -0.168, 17.438], [0.833, -0.03, 17.599], [7.888, -0.131, 17.185], [7.121, 1.568, 13.98]]}, "run_times": ["melt and quench of 2 cells with the learned potential PET-MAD, 64 runs (162 atoms): 2,665 to 5,609 s each on 4 vCPUs (AMD EPYC, Intel Xeon).", "r²SCAN relaxation, 119 runs (162 atoms): 107 to 829 s each on 16 vCPUs (AMD EPYC, Intel Xeon).", "HSE06 single point, 4 runs (162 atoms): 426 to 900 s each on 16 vCPUs (AMD EPYC, Intel Xeon)."]}